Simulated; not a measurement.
{"formula": "Y6CoRh", "space_group": "Pmn2_1", "property": "Bader charges", "method": {"name": "r²SCAN, with Bader's analysis of the density", "program": "our DFT code", "known_error": "In our tests on over 100 crystals, our DFT code's and VASP's mean charges of an element differed by 0.01 e in the median, and by about 0.3 e at most, in perchlorates, where our DFT code's match a calculation with all the electrons."}, "notes": ["Sites are numbered by element in the order of the structure's list, and are given only where an element's atoms differ by 0.05 e or more.", "A Bader charge is not an oxidation state: in a salt it's usually smaller, and in an alloy it also counts how the atoms share the space.", "Our own script averages the atoms' charges, and gives any maximum of the density on a bond between two like atoms of a non-metal or metalloid to those atoms.", "Electrons between the atoms, as in an electride, count as an atom's unless the density has a maximum there.", "The remaining notes are on the crystal's structure and ground state.", "The crystal's relaxation began in space group Pmc2_1 with 16 atoms in the primitive cell, and didn't keep that symmetry.", "r²SCAN puts the magnetic metals Cr, Fe and Co too low in energy beside many of their compounds, so one that has been made can seem unstable, most of all where that element is among its competing phases.", "r²SCAN can give a metal moments that are too large, or that the real one lacks, and can choose the wrong order."], "values": {"mean_charges_e": {"Y": 0.94, "Co": -2.72, "Rh": -2.89}, "charges_of_unlike_sites_e": {"Y1": 0.96, "Y2": 1.0, "Y3": 0.8, "Y4": 0.93, "Y5": 0.84, "Y6": 0.97, "Y7": 1.1}, "mean_basin_volumes_Å3": {"Y": 23.6, "Co": 34.8, "Rh": 38.2}}, "structure": {"cell": {"a": 19.136, "b": 6.346, "c": 7.067}, "sites": [["Y", "2a", 0, 0.1, 0], ["Y", "2a", 0, 0.8806, 0.4904], ["Y", "4b", 0.0892, 0.5604, 0.1261], ["Y", "4b", 0.0902, 0.419, 0.6254], ["Y", "4b", 0.157, 0.0651, 0.277], ["Y", "4b", 0.1567, 0.9161, 0.7823], ["Y", "4b", 0.2496, 0.3891, 0.9139], ["Co", "2a", 0, 0.2867, 0.3381], ["Co", "2a", 0, 0.6955, 0.8353], ["Rh", "4b", 0.2443, 0.1991, 0.5688]], "relaxed_in": "r²SCAN", "starting_structure": "a guess, made by putting other elements into another crystal's structure, and relaxing or resizing it with learned potentials"}, "ground_state": {"method": "r²SCAN", "program": "our DFT code", "energy_above_hull_meV_per_atom": 17, "magnetic_order": "ferrimagnetic"}, "run_times": {"this_property": ["Our DFT code, r²SCAN single point with Bader charges, with its SCF unconverged (32 atoms, 120 k-points, spin-polarised): 31 min on 16 vCPUs (AMD EPYC).", "Our DFT code, r²SCAN single point with Bader charges (32 atoms, 120 k-points, spin-polarised): 30 min on 32 vCPUs (Intel Xeon).", "Together these used 24 vCPU-hours."]}}